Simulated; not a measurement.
{"formula": "FeRuRhSn", "space_group": "F-43m", "property": "magnetic ground state among collinear orders", "method": {"name": "r²SCAN", "program": "dft", "known_error": "On metals of V to Ni other than oxides and halides in our tests, it told rightly whether a magnet has a net moment or is an antiferromagnet in 82 of 96, made strong magnets' net moments 14% too large on average, and gave moments to 13 of 22 that have no magnetic order. Its competing phases and elements may have used any of our builds. Put on one zero, their energies agreed within 0.13 meV per atom in nine of ten, but about one magnetic run in fifty ended in another state."}, "notes": ["The moments are spins alone, and a site's is that within a sphere whose radius is about 0.4 of its atom's shortest bond.", "The values with spin–orbit coupling rest on a further run, with no atom moved and the spins started along c. All the others leave it out.", "Moments that are too large can reverse the polarisation's sign, as they do in iron.", "In our tests r²SCAN made most magnetic metals' net moments too large, a few by over half. A weak moment can be several times too large, and even a large one may not be real.", "The magnetic orders were compared without spin–orbit coupling, which is strong on Ru, and can change which is lowest."], "caution": "Some of these results are doubtful; see the notes after them.", "structure": {"cell": {"a": 6.202}, "sites": [["Fe", "4a", 0, 0, 0], ["Ru", "4c", 0.25, 0.25, 0.25], ["Rh", "4d", 0.75, 0.75, 0.75], ["Sn", "4b", 0.5, 0.5, 0.5]], "relaxed_in": "r²SCAN", "starting_structure": "a calculated one from the Alexandria database"}, "values": {"magnetic_order": "ferromagnetic", "kind_of_order_is_decided_in_this_method": true, "net_moment_μB_per_formula_unit": 4.68, "magnetisation_T": 0.92, "site_moments_μB": {"Fe": 3.4, "Ru": 0.85, "Rh": 0.52}, "spin_polarisation_at_fermi_level_percent": -30, "with_spin_orbit": {"sizes_of_spin_moments_μB": {"Fe": 3.4, "Ru": 0.85, "Rh": 0.52}, "net_spin_moment_μB_per_formula_unit": 4.68}, "without_it_on_the_same_k_points": {"sizes_of_spin_moments_μB": {"Fe": 3.4, "Ru": 0.85, "Rh": 0.52}, "net_spin_moment_μB_per_formula_unit": 4.69}, "list_of_orders": [{"order": "parallel spins", "energy_meV_per_magnetic_atom": 0}, {"order": "spins opposed in 1/4 of the Fe–Fe pairs at 4.39 Å and half at 6.20 Å", "energy_meV_per_magnetic_atom": 110}, {"order": "spins opposed in 2/3 of the Fe–Fe pairs at 4.39 Å and 1/3 at 6.20 Å", "energy_meV_per_magnetic_atom": 152}, {"order": "spins opposed in 2/3 of the Fe–Fe pairs at 4.39 Å and none at 6.20 Å", "energy_meV_per_magnetic_atom": 158}]}, "ground_state": {"method": "r²SCAN", "program": "dft", "energy_above_hull_meV_per_atom": 0}, "notes_on_the_results": {"notes": ["By their coarse meshes of k-points, the list's energies can be several meV off.", "The polarisation is averaged over about 0.1 eV, and is negative since it favours the minority spin.", "This is the lowest state found from seven collinear starts. The list's distances and energies, per Fe, are from rougher runs with fewer k-points, on the structure relaxed from parallel spins. With the two compared states relaxed and with the full k-points, the best other state of short period (spins opposed in 2/3 of the pairs at 4.39 Å and none at 6.20 Å) lies 161 meV per Fe higher. An order that turns over less often, as with two layers up and two down, or unevenly, as with one spin in four, lies closer to parallel spins, at +103 meV per Fe with the full k-points, but isn't counted as the best other state. At least one more order whose period is longer than the shortest in its direction lies closer too, and isn't counted either. The list leaves out further states, from +176 up.", "It isn't a half-metal: the minority spin has a gap of 0.14 eV, but the Fermi level lies 0.10 eV above it."]}}